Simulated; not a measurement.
{"formula": "Ni2VTe3", "space_group": "P2_1/m", "property": "magnetic moments under pressure", "method": {"name": "r²SCAN+rVV10, from cells of slightly less and more volume with the shape and atoms relaxed, at 0 K", "program": "dft", "known_error": "In our tests of r²SCAN on three strongly magnetic metals, the net moment's fall with pressure was within 12% of the measured one in two of them, but three times too small in YFe₂, and in 29 crystals whose d ln m/d ln V was 1 or more, another meta-GGA found no magnetic order in half, and typically differed by a factor of two in the rest."}, "notes": ["Its molecules, chains or layers are only weakly bound to one another, so the modulus, and any slope per GPa, is rough.", "The values leave out spin–orbit coupling.", "The remaining notes are on the crystal's structure and ground state.", "r²SCAN+rVV10 can give a metal moments that are too large, or that the real one lacks, and can choose the wrong order."], "structure": {"cell": {"a": 7.428, "b": 3.706, "c": 10.075, "beta": 108.17}, "sites": [["Ni", "2e", 0.0437, 0.25, 0.435], ["Ni", "2e", 0.5913, 0.25, 0.0871], ["V", "2e", 0.2057, 0.25, 0.6995], ["Te", "2e", 0.5723, 0.25, 0.8317], ["Te", "2e", 0.722, 0.25, 0.4913], ["Te", "2e", 0.9456, 0.25, 0.1722]], "relaxed_in": "r²SCAN+rVV10", "starting_structure": "a calculated one, made by putting other elements into a structure from the Materials Project or the Crystallography Open Database and relaxing it with the learned potential PET-OMat"}, "values": {"log_moment_slope_with_log_volume": 2.11, "hydrostatic_bulk_modulus_GPa": 30.1}, "ground_state": {"method": "r²SCAN+rVV10", "program": "dft", "energy_above_hull_meV_per_atom": 1, "magnetic_order": "antiferromagnetic"}, "notes_on_the_results": {"notes": ["With 2% less and more volume (steps of 0.02 in ln V), and the shape and atoms relaxed, in the same magnetic order, the pressure changes by +0.66 and −0.54 GPa, which is a bulk modulus of 30.1 GPa. Each 1% of volume changes a by 0.54%, b by 0.17% and c by 0.45%, and the angles too.", "The integral of the spin density's size, which is 0.39 μB per atom, changes by −4.37% when squeezed and by +4.07% when stretched, so d ln m/d ln V is 2.11."]}, "run_times": {"this_property": ["r²SCAN+rVV10 relaxation in a fixed cell, 9 runs (24 atoms, 180 k-points, spin-polarised): from 90 s (2 steps) to 9.6 min (5 steps) on 16 vCPUs, summing to 31 min."]}}